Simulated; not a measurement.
{"step": "Si3H8* → SiH3SiH2* + SiH3*", "face": "ZrSi₂(021)", "about": "Part of a network of reactions for the thermal atomic layer deposition of ZrSi2 on itself. The slab was cut from the crystal at rev-vdW-DF2's lattice (a = 3.698, b = 14.789, c = 3.674 Å), and is 8.9 Å thick, with its lowest 56% of atoms held and Si outermost. In rev-vdW-DF2 it had the lowest surface energy, by only 2.8%, of 36 endings of 9 low-index faces that aren't polar, each in its smallest cell, at chemical potentials midway between those of the film's equilibria with its two neighbouring solids. In rev-vdW-DF2's tests of this slab with Cl, CO and an adatom, a finer k-mesh than the energies' moved an energy of adsorption by up to 0.02 eV (1.3%), a wider cell (where the site was the same) by 0.03 eV (2.3%), and more held layers by 0.10 eV (7.1%), where the percentages are of those energies' mean size. By rev-vdW-DF2's static energies this ending would take up more Si even at the film's Si-poor limit, so a lone fragment here binds to a face that would probably be partly covered.", "method": "Plane-wave PAW DFT in our DFT code. rev-vdW-DF2 made the structures and vibrations, from starts that learned potentials proposed, and r²SCAN+rVV10, optB88-vdW and RPBE are single points on those structures. optB88-vdW is close kin to rev-vdW-DF2, so their agreement shows little, and RPBE has no dispersion, so it binds large fragments too weakly. A star marks what is adsorbed. Each fragment is alone in its cell on a clean face, where a film that grows is crowded and rough. Energies are electronic, with no zero-point energy unless they say so. The slab is Zr18Si36, with its lowest 30 atoms held, in a cell of 0.92 nm² by 27.5 Å, with a dipole correction. Its k-mesh is 2×2 shifted for structures and 3×3 for energies, which are extrapolated from a Gaussian smearing of 0.2 eV. Each energy had a search for lower electronic states. rev-vdW-DF2's also tested for a magnet, and the other methods have spin only where it found one. Wavenumbers are with the slab held still, so by the reduced mass the stretch of a bond to one of its atoms is too low, by up to about half where that atom is much the lighter. Reactants and products are each at their lowest found, and apart, from runs that aren't among those timed here. For a metal complex that any cycle doses, a whole silane, H2, O2, O3 and N2O, that is only among the forms in which it lands from the gas. Free molecules and solids were relaxed in rev-vdW-DF2 too, in cells and meshes of their own, and each method has one cutoff for them and the slab. Atoms count as bonded within 1.22 times the sum of their covalent radii plus 0.1 Å, and hollows of different stacking aren't told apart.", "search": "The learned potential PET-MAD began 18 scans and 40 guesses with the bonds half made, and refined the lowest, which it also tried at 24 other places. Another learned potential climbed from 32 copies of the lowest tops. DFT tried 3 of the lowest paths, and a lower one may exist. Moves between sites and conformers are taken to be faster than the step. One calculator jumped between all these structures, which is the likely cause of any warning on its trajectory's energy.", "known_errors": ["Against 15 barriers of small molecules on Ru, Rh, Ir and NiAl, derived from measurements (three are those of functionals that match molecular beams, one of them RPBE), the mean absolute error was 0.41 eV (46% of the mean size) in rev-vdW-DF2, 0.50 (55%) in r²SCAN+rVV10, 0.35 (39%) in optB88-vdW and 0.16 (18%) in RPBE. On average rev-vdW-DF2 put the 7 from the gas 0.56 eV (77%) too low, the 5 splittings on the surface 0.29 eV (31%) too low and the 3 recombinations 0.28 eV (22%) too high. In rev-vdW-DF2, 29 differences between them of over 0.2 eV (0.87 on average) were 58% off, and 86% had the right sign. So rev-vdW-DF2 missed our pass mark (0.2 eV and 25%, with differences under 50% off and 85% right in sign). RPBE met it. Trends between faces are barely tested. No measured case had a halogen, a precursor or a large ligand, or was on Mo or a silicide.", "A random 162 steps were searched again on PET-MAD alone, about three times as hard and from another seed. In rev-vdW-DF2 its top was over 0.1 eV lower (about 14% of a typical barrier) in 24, and that much higher in 11. Only 10 of the lower ones were converged saddles that lead to the products, and those were at most 0.5 eV lower.", "As a test of the program alone, VASP made r²SCAN+rVV10 single points on the same structures for 1099 steps of smaller fragments without spin. Its barriers differed from our DFT code's by a mean 0.004 eV (0.6% of their mean size), and by at most 0.03."], "outcome": "The top is a saddle that was converged on DFT's forces, with a negative curvature along its mode. DFT relaxations from its two sides gave the structures before and after it. Those could stop at 0.05 eV/Å, so either may be a shelf and no true minimum. The saddle's mode hardly changes the reacting Si–Si distance, so it's mainly another motion, such as a turn, a slide or an approach to the slab.", "top_above_the_reactants_eV": {"rev-vdW-DF2": 0.1, "r²SCAN+rVV10": 0.07, "optB88-vdW": 0.2, "RPBE": 0.23, "range": "0.16 eV, 107% of their mean size (0.13 eV without RPBE)"}, "top_above_the_free_molecule_eV": {"rev-vdW-DF2": -0.71, "r²SCAN+rVV10": -0.7, "optB88-vdW": -0.63, "RPBE": 0.58, "range": "1.29 eV, 197% of their mean size (0.08 eV without RPBE)", "signs": "differ, but only by RPBE's"}, "reaction_energy_eV": {"rev-vdW-DF2": -1.77, "r²SCAN+rVV10": -1.96, "optB88-vdW": -1.62, "RPBE": -1.59, "range": "0.37 eV, 21% of their mean size (0.34 eV without RPBE)", "signs": "agree"}, "rates": {"about": "By transition-state theory, at kT/h over the highest in free energy of the top and the two sides, with no tunnelling, diffusion or count of equivalent paths. Where two fragments meet, a constant is per site, and is to be multiplied by both coverages. The adsorbate's atoms vibrate harmonically on a rigid slab, with imaginary modes and those under 50 cm⁻¹ raised to that, which understates the entropy of what is loosely bound.", "°C": [200, 300, 400], "forward": {"rev-vdW-DF2_zero_point_change_to_the_top_eV": -0.05, "rev-vdW-DF2_prefactor_over_the_top_at_300_°C_per_s": "7.7e+11", "log10_rate_constant_per_s": {"rev-vdW-DF2": [11.3, 11.4, 11.5], "r²SCAN+rVV10": [11.6, 11.7, 11.7], "optB88-vdW": [10.3, 10.6, 10.8], "RPBE": [10.0, 10.3, 10.5], "range": [1.6, 1.4, 1.2], "range_without_RPBE": [1.3, 1.1, 0.9]}}, "backward": {"rev-vdW-DF2_zero_point_change_to_the_top_eV": -0.06, "rev-vdW-DF2_prefactor_over_the_top_at_300_°C_per_s": "9.7e+12", "log10_rate_constant_per_s": {"rev-vdW-DF2": [-6.4, -3.0, -0.6], "r²SCAN+rVV10": [-8.1, -4.3, -1.7], "optB88-vdW": [-5.9, -2.5, -0.2], "RPBE": [-5.9, -2.5, -0.2], "range": [2.2, 1.8, 1.5], "range_without_RPBE": [2.2, 1.8, 1.5]}}, "from_the_gas": {"about": "Of an ideal gas that is trapped at every collision, and then either leaves or takes this step, on 15 sites a nm².", "collisions_per_site_and_s_at_10_Pa": [8400.0, 7600.0, 7000.0], "log10_chance_per_collision": {"rev-vdW-DF2": [0.0, -0.2, -0.7], "r²SCAN+rVV10": [0.0, -0.2, -0.7], "optB88-vdW": [-0.1, -0.5, -1.2], "RPBE": [-12.2, -11.0, -10.2], "range": [12.2, 10.8, 9.5], "range_without_RPBE": [0.1, 0.3, 0.5]}}}, "in_rev-vdW-DF2": {"apart": {"Si3H8*": "Si to 1 Zr (×2); H to 1 Zr (×2)", "SiH3SiH2*": "Si to 1 Si and 1 Zr; H to 1 Zr (×2); Si to 1 Zr", "SiH3*": "Si to 1 Si and 1 Zr; H to 1 Zr"}, "along_the_path": {"before": {"eV_against_the_top_on_the_structures_mesh": -0.09, "parting_Si5–Si8_Å": 2.35, "bonded": "Si to 1 Zr (×2); H to 1 Zr (×2)"}, "top": {"eV_against_the_top_on_the_structures_mesh": 0.0, "parting_Si5–Si8_Å": 2.37, "bonded": "Si to 1 Si and 1 Zr (×2); H to 1 Zr (×2)"}, "after": {"eV_against_the_top_on_the_structures_mesh": -0.67, "parting_Si5–Si8_Å": 3.27, "bonded": "Si to 1 Si and 1 Zr (×2); H to 1 Zr (×3); Si to 2 Si and 1 Zr"}}, "at_the_top": {"bonds_to_the_slab_Å": {"Si1–Si(s)": [2.82], "Si1–Zr(s)": [3.19], "H2–Zr(s)": [2.07], "Si8–Si(s)": [2.82], "Si8–Zr(s)": [3.19], "H10–Zr(s)": [2.06]}, "own_bonds_Å": {"Si1–H2": 1.56, "Si1–H3": 1.49, "Si1–H4": 1.52, "Si1–Si5": 2.37, "Si5–H6": 1.52, "Si5–H7": 1.51, "Si5–Si8": 2.37, "Si8–H9": 1.49, "Si8–H10": 1.56, "Si8–H11": 1.52}, "bader_charge_e": -0.26, "bader_charges_e": {"Si1": 1.83, "Si5": 1.2, "Si8": 1.83}, "work_function_eV": {"clean": 4.95, "with_it": 4.62}, "d_band_centre_of_the_bonded_atoms_when_clean_eV": 1.31, "largest_move_of_a_slab_atom_Å": 0.2, "wavenumbers_cm-1": "22i 74 99 111 119 135 153 289 292 360 386 431 432 468 506 575 579 605 683 693 886 889 900 1120 1122 1768 1770 1905 1986 1995 2075 2138 2139", "structure_Å": "Si1 0.00 0.00 1.88; H2 -1.17 0.61 1.05; H3 1.21 0.87 2.00; H4 -0.77 0.23 3.18; Si5 0.19 -2.35 2.10; H6 1.21 -3.04 1.20; H7 0.64 -2.65 3.51; Si8 -2.06 -3.06 1.88; H9 -2.41 -4.51 2.00; H10 -3.07 -2.22 1.05; H11 -2.56 -2.44 3.18; Zr(s) -1.11 0.76 -1.01; Si(s) 1.17 -0.69 -0.58; Zr(s) -3.18 -2.33 -1.01; Si(s) -0.97 -3.89 -0.59"}}, "notes": ["Si3H8* is taken as it lands from the gas, with no full bond from its Si to the slab. A form with one may be much lower, and may be the one in which it lands on another face.", "In RPBE the reactant lies above the free molecule at this structure, so that method's rates here mean little."], "doubts": ["Some of these results are doubtful; see the notes after them."], "notes_on_the_results": {"doubts": ["Si3H8* has a pose 0.45 eV lower in rev-vdW-DF2 that counts as broken, though its Si–Si distance is only 3.06 Å, so its energy depends on where a bond is taken to end."]}, "run_times": ["a search for a fragment's poses with the learned potential PET-MAD (65 atoms): 460 s on 16 vCPUs (Intel Xeon).", "a search for a step's saddles with the learned potential PET-MAD (65 atoms): 1,211 s on 16 vCPUs (AMD EPYC).", "rev-vdW-DF2 search for a saddle and its ends in our DFT code, with the learned potential PET-MAD choosing the steps, 2 runs (65 atoms): 206 to 515 s each on 16 vCPUs (Intel Xeon).", "rev-vdW-DF2 relaxation of a slab in our DFT code (54 atoms): 18 s on 16 vCPUs (AMD EPYC).", "rev-vdW-DF2 single point on a slab in our DFT code, with a search for lower electronic states, 3 runs (54 to 65 atoms): 10 to 330 s each on 16 vCPUs (AMD EPYC, Intel Xeon).", "r²SCAN+rVV10 single point on a slab in our DFT code, with a search for lower electronic states, 2 runs (54 to 65 atoms): 120 to 227 s each on 16 vCPUs (Intel Xeon).", "optB88-vdW single point on a slab in our DFT code, with a search for lower electronic states, 2 runs (54 to 65 atoms): 19 to 75 s each on 16 vCPUs (AMD EPYC, Intel Xeon).", "RPBE single point on a slab in our DFT code, with a search for lower electronic states, 2 runs (54 to 65 atoms): 42 to 47 s each on 16 vCPUs (Intel Xeon).", "searches for saddles and their ends with a learned potential, and not DFT (65 atoms): 28 s on one shared H100.", "rev-vdW-DF2 force constants of an adsorbate by finite differences in our DFT code, 2 runs (65 atoms): 162 to 774 s each on 16 vCPUs (AMD EPYC, Intel Xeon)."]}